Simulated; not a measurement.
{"formula": "Ba2Pd6SiB", "space_group": "R-3m", "property": "electric field gradients and quadrupole couplings", "method": {"name": "r²SCAN", "program": "our DFT code", "known_error": "In our tests on 74 crystals, 83 quadrupole couplings of various elements lay typically 10% from the measured ones, and within 25% four times in five, though small ones can be far off."}, "notes": ["The gradients are for atoms at rest. Vzz is the tensor's principal value of largest size. A coupling is the size of eQVzz/h, for the isotope's tabulated quadrupole moment Q (Stone, IAEA, INDC(NDS)-0833, 2021).", "The gradient at Pd is what is left of large parts that cancel. In our repeats of gradients over 0.3 × 10²¹ V/m² that passed our other checks, our DFT code's and VASP's sizes differed by over a quarter at 3 of 36 sites of Pd and 12 of 55 of Pt."], "caution": "Some of these results are doubtful; see the notes after them.", "values": {"sites": {"Ba": {"Vzz_1e21_V_per_m2": -2.87, "asymmetry": 0.0, "isotope": "137Ba", "quadrupole_coupling_size_MHz": 16.4, "highest_NQR_line_MHz": 8.19}, "Pd": {"Vzz_1e21_V_per_m2": -8.51, "asymmetry": 0.04, "isotope": "105Pd", "quadrupole_coupling_size_MHz": 136, "highest_NQR_line_MHz": 40.7}, "Si": {"Vzz_1e21_V_per_m2": -5.18, "asymmetry": 0.0}, "B": {"Vzz_1e21_V_per_m2": 0.33, "asymmetry": 0.0, "Vzz_axis": "along c", "isotope": "11B", "quadrupole_coupling_size_MHz": 0.328, "highest_NQR_line_MHz": 0.164}}}, "structure": {"cell": {"a": 6.077, "c": 17.904}, "sites": [["Ba", "6c", 0, 0, 0.2804], ["Pd", "18h", 0.153, 0.847, 0.1083], ["Si", "3a", 0, 0, 0], ["B", "3b", 0, 0, 0.5]], "relaxed_in": "r²SCAN", "starting_structure": "a calculated one from the Alexandria database"}, "ground_state": {"method": "r²SCAN", "program": "our DFT code", "energy_above_hull_meV_per_atom": 50, "magnetic_order": "none"}, "notes_on_the_results": {"notes": ["By Löwdin's projections, B's p orbital along the axis of Vzz holds 0.85 electrons, and the two across it 0.88 each on average. These counts move charge from anions to cations, so they compare only between sites with like neighbours, and to about 0.03 electron. In our tests an imbalance of under 0.2 electron followed the gradient poorly.", "At Ba, Pd and Si, a coarser mesh of k-points may change the gradient by up to a quarter, or by 0.04 × 10²¹ V/m² where it is small."]}, "run_times": {"this_property": ["Our DFT code, r²SCAN single point with electric field gradients, 2 runs (10 atoms): 13 s (11×11×11 k-mesh) and 18 s (2,646 k-points) on 16 vCPUs (AMD EPYC).", "Our DFT code, r²SCAN single point (10 atoms, 448 k-points): 28 s on 4 vCPUs (AMD EPYC).", "Together these used 10 vCPU-minutes."]}}